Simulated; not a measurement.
{"formula": "RbGe", "space_group": "I4_1/acd", "property": "spin–orbit splittings at the band edges", "method": {"name": "r²SCAN with spin–orbit coupling", "program": "dft", "known_error": "In our tests on 11 semiconductors with no atom heavier than tellurium, r²SCAN's split-off energies were typically 5% under the measured ones (in Carrier and Wei, arXiv:cond-mat/0403409), while its gaps are usually too narrow, and its spin splittings have had only one test against measurement (Sakano et al., arXiv:1205.3005)."}, "notes": ["The bands, and so the gap, were made self-consistent with spin–orbit coupling, with no atom moved.", "The crystal has an inversion, which with time reversal keeps every level twofold, so no band's spins are split.", "Coordinates of k are in the reciprocal axes of the conventional cell.", "The remaining notes are on the crystal's structure and ground state.", "A real form can lie above another if it is made at high pressure or temperature. DFT can also misrank two forms, as r²SCAN puts rutile above anatase, and hcp Co above bcc.", "The gap in r²SCAN is typically 20 to 30% too narrow, by our tests."], "caution": "The crystal's structure or ground state is in some doubt; see the notes after the results.", "structure": {"origin_choice": 2, "cell": {"a": 11.1, "c": 18.075}, "sites": [["Rb", "16e", 0.143, 0, 0.25], ["Rb", "16f", 0.1208, 0.3708, 0.125], ["Ge", "32g", 0.0611, 0.1513, 0.425]], "relaxed_in": "r²SCAN", "starting_structure": "a calculated one from the Materials Project"}, "values": {"r²SCAN_gap_without_the_coupling_eV": 1.31, "r²SCAN_gap_with_the_coupling_eV": 1.3, "valence_top_at": "Γ", "conduction_bottom_at": "near k = (0.48, 0.48, 0)", "valence_spin_splitting_meV": 0, "valence_spin_splitting_coefficient_α_eV_Å": 0, "conduction_spin_splitting_meV": 0, "conduction_spin_splitting_coefficient_α_eV_Å": 0}, "ground_state": {"method": "r²SCAN", "program": "dft", "energy_above_hull_meV_per_atom": 10, "magnetic_order": "none"}, "notes_on_the_results": {"notes": ["Without the coupling, neither edge is a threefold level that lies clear of the other bands, so no split-off energy is given.", "The remaining notes are on the crystal's structure and ground state.", "The crystal lies 10 meV per atom above another structure of this formula, a measured one (COD 8102918) in space group P-43n."]}, "run_times": {"this_property": ["r²SCAN+SOC single point with band energies (32 atoms, 2×2×2 k-mesh, with a search for the band edges over many further k-points): 45 s on 16 vCPUs (Intel Xeon)."]}}